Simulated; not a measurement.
{"formula": "Li4NiMoO6", "space_group": "C2", "property": "relaxed structure and formation energy", "method": {"name": "r²SCAN+U (U = 2.4 eV on Ni and 2.7 eV on Mo)", "program": "dft", "known_error": "On oxides and halides with a U in our tests, it missed measured formation enthalpies by 0.03 eV per atom and volumes by 1% on average. Its competing phases and elements may have used any of our builds. Put on one zero, their energies agreed within 0.13 meV per atom in nine of ten, but about one magnetic run in fifty ended in another state."}, "notes": ["A learned potential took the relaxation's first steps, and DFT finished it. No distortion of lower symmetry was looked for, except any that an order of spins or orbitals brings, so the crystal may be unstable against one.", "The hull is built from a list of measured and predicted phases of these elements, in the same method. Most of those were relaxed by a learned potential and then loosely by DFT, which in a few left the potential's cell as it was.", "The energies of the metals with a U, and of O₂, F₂ and Cl₂, each have a shift that is fitted to measured formation enthalpies.", "A label such as Li1 counts that element's sites, in the structure's order.", "The formation energy is relative to bcc Li, Ni's fitted energy, Mo's fitted energy and O₂'s fitted energy.", "Our list of phases has no other structure of this formula, so none was compared.", "In our tests on oxides of divalent Mn or Ni, the gap in r²SCAN with a U was mostly too narrow, by up to 1.8 eV.", "r²SCAN+U can choose the wrong magnetic order, or give one to a crystal that really has none."], "caution": "Some of these results are doubtful; see the notes after them.", "structure": {"cell": {"a": 5.081, "b": 8.781, "c": 5.069, "beta": 109.78}, "sites": [["Li", "2a", 0, 0, 0], ["Li", "2a", 0, 0.3196, 0], ["Li", "2a", 0, 0.6686, 0], ["Li", "2b", 0, 0.162, 0.5], ["Ni", "2b", 0, 0.8292, 0.5], ["Mo", "2b", 0, 0.4955, 0.5], ["O", "4c", 0.2294, 0.6529, 0.7354], ["O", "4c", 0.2324, 0.4938, 0.2711], ["O", "4c", 0.2372, 0.3424, 0.7345]], "relaxed_in": "r²SCAN+U (U = 2.4 eV on Ni and 2.7 eV on Mo)", "before_relaxation": {"source": "a calculated one from the Open Quantum Materials Database", "space_group": "C2", "cell": {"a": 5.047, "b": 8.73, "c": 5.053, "beta": 109.63}, "sites": [["Li", "2a", 0, 0, 0], ["Li", "2a", 0, 0.3188, 0], ["Li", "2a", 0, 0.6687, 0], ["Li", "2b", 0, 0.1619, 0.5], ["Ni", "2b", 0, 0.829, 0.5], ["Mo", "2b", 0, 0.495, 0.5], ["O", "4c", 0.2326, 0.6549, 0.7369], ["O", "4c", 0.236, 0.4937, 0.2668], ["O", "4c", 0.24, 0.3398, 0.7376]]}}, "values": {"formation_energy_eV_per_atom": -2.048, "energy_above_hull_meV_per_atom": 37, "band_gap_eV": 2.09, "gap_is_direct": false, "least_direct_gap_eV": 2.16, "density_g_per_cm3": 4.34, "volume_Å3_per_atom": 8.87, "magnetic_order": "ferromagnetic", "kind_of_order_is_decided_in_this_method": false, "net_moment_μB_per_formula_unit": 2.0, "dimensions_of_bonding": 3, "is_polar": true, "nearest_neighbours_Å": {"Mo–O": 1.92, "Ni–O": 2.05, "Li–O": 2.06}, "neighbours": {"Li1, Li2 and Li3": "6 O at 2.06 to 2.24 Å [LiO₆ octahedron, angles 80 to 99°]", "Li4": "6 O (2 at 2.08, 2 at 2.10 and 2 at 2.11 Å) [LiO₆ octahedron, angles 82 to 95°]", "Ni": "6 O (2 at 2.05, 2 at 2.06 and 2 at 2.07 Å) [NiO₆ octahedron, angles 82 to 94°]", "Mo": "6 O (4 at 1.92 and 2 at 1.94 Å) [MoO₆ octahedron]", "O1, O2 and O3": "1 Mo at 1.92 to 1.94 Å, 4 Li at 2.06 to 2.24 Å and 1 Ni at 2.05 to 2.07 Å"}, "shortest_distances_of_other_pairs_Å": {"Li–Li": 2.81, "Li–Ni": 2.9, "Li–Mo": 2.92, "Ni–Mo": 2.93}, "lowest_mixture_of_other_formulas": [{"formula": "Li4MoO5", "space_group": "C2/c", "share_of_atoms": 0.833, "formation_energy_eV_per_atom": -2.256, "structure_is_from": "OQMD"}, {"formula": "NiO", "space_group": "Fm-3m", "share_of_atoms": 0.167, "formation_energy_eV_per_atom": -1.234, "structure_is_from": "the Materials Project"}], "energy_above_that_mixture_meV_per_atom": 37}, "notes_on_the_results": {"notes": ["Another state ties with parallel spins, which are shown by convention.", "The lowest orders that were compared lie within 1 meV per magnetic atom of each other, so in this method the crystal would order only below about 10 K, if at all, unless other pairs of spins couple more strongly.", "Through their 6 O, Li1 to Li3 each share edges with 8 Li, 2 Ni and 2 Mo, and corners with 2 Li (Li–O–Li 171 to 173°), 2 Ni and 2 Mo. Through its 6 O, Li4 shares edges with 6 Li, 3 Ni and 3 Mo, and corners with 6 Li (Li–O–Li 171 to 173°). Through its 6 O, Ni shares edges with 9 Li and 3 Mo, and corners with 6 Li. Through its 6 O, Mo shares edges with 9 Li and 3 Ni, and corners with 6 Li.", "The Li₄MoO₅ in the mixture lies 11 meV per atom below a measured form, which is in space group P-1 (COD 1535531).", "The magnetic order is undecided, since the lowest states are too close to rank with confidence.", "The gap depends on the order: in r²SCAN+U and on the same k-points, another state, with opposed spins and no net moment, has a gap that is 0.19 eV wider.", "Occupations of the d shells' natural orbitals, out of 1 for each spin, with U = 2.7 eV on Mo and 2.4 eV on Ni: Ni, majority 1.00 × 2, 0.99 × 3 and minority 0.99 × 3, 0.16 × 2; Mo, 0.43, 0.42, 0.37 × 3 in both spins.", "The band gap is indirect, from the zone-boundary point k = (0, 1, 0) to the zone-boundary point k = (0.5, 0.5, −0.5). Both edges of the gap belong to the majority spin. The least direct gap within one spin lies at the zone-boundary point k = (0, 1, 0). Here k is in the reciprocal axes of the conventional cell."]}, "run_times": {"relaxation_and_ground_state": ["The learned potential PET-OMat, first guess at the structure, which DFT may not use (12 atoms): 10 s on 4 vCPUs (AMD EPYC).", "r²SCAN+U single point, 6 runs: from 5 s (12 atoms, 4×4×4 k-mesh, light settings) to 11 s (24 atoms, 32 k-points, spin-polarised, light settings) on 4 vCPUs (AMD EPYC), summing to 51 s.", "r²SCAN+U single point, 5 runs (spin-polarised): from 5 s (24 atoms, 32 k-points, light settings) to 14 s (24 atoms, 225 k-points) on 16 vCPUs (AMD EPYC), summing to 41 s.", "r²SCAN+U relaxation (12 atoms, 100 k-points, spin-polarised, 6 steps): 7 s on 16 vCPUs (AMD EPYC).", "r²SCAN+U single point with band energies, 2 runs (12 atoms, 450 k-points, spin-polarised): 9 s (bands at 13 k-points) and 13 s (bands at 153 k-points) on 16 vCPUs (AMD EPYC).", "Together these used 23 vCPU-minutes."]}}